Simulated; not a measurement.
{"formula": "Ti4CP2N", "space_group": "P-3m1", "property": "electric field gradients and quadrupole couplings", "method": {"name": "r²SCAN", "program": "dft", "known_error": "In our tests on 74 crystals, 83 quadrupole couplings of various elements lay typically 10% from the measured ones, and within 25% four times in five, though small ones can be far off."}, "notes": ["The gradients are for atoms at rest. Vzz is the tensor's principal value of largest size. A coupling is the size of eQVzz/h, for the isotope's tabulated quadrupole moment Q (Stone, IAEA, INDC(NDS)-0833, 2021). A site's number counts its element's sites in the structure's order."], "caution": "Some of these results are doubtful; see the notes after them.", "structure": {"cell": {"a": 3.174, "c": 11.339}, "sites": [["Ti", "2d", "1/3", "2/3", 0.1021], ["Ti", "2d", "1/3", "2/3", 0.4012], ["C", "1a", 0, 0, 0], ["P", "2d", "1/3", "2/3", 0.747], ["N", "1b", 0, 0, 0.5]], "relaxed_in": "r²SCAN", "starting_structure": "a calculated one from the Open Quantum Materials Database"}, "values": {"sites": {"Ti1": {"Vzz_1e21_V_per_m2": -0.44, "asymmetry": 0.0, "isotope": "49Ti", "quadrupole_coupling_size_MHz": 2.61, "highest_NQR_line_MHz": 0.559}, "Ti2": {"Vzz_1e21_V_per_m2": -0.62, "asymmetry": 0.0, "isotope": "49Ti", "quadrupole_coupling_size_MHz": 3.73, "highest_NQR_line_MHz": 0.799}, "C": {"Vzz_1e21_V_per_m2": 0.29, "asymmetry": 0.0}, "P": {"Vzz_1e21_V_per_m2": -2.75, "asymmetry": 0.0}, "N": {"Vzz_1e21_V_per_m2": -0.07, "asymmetry": 0.0, "Vzz_axis": "along c", "isotope": "14N", "quadrupole_coupling_size_MHz": 0.036, "highest_NQR_line_MHz": 0.027}}}, "ground_state": {"method": "r²SCAN", "program": "dft", "energy_above_hull_meV_per_atom": 60, "magnetic_order": "none"}, "notes_on_the_results": {"notes": ["By Löwdin's projections, N's p orbital along the axis of Vzz holds 1.42 electrons, and the two across it 1.42 each on average. These counts move charge from anions to cations, so they compare only between sites with like neighbours, and to about 0.03 electron. In our tests an imbalance of under 0.2 electron followed the gradient poorly.", "At Ti1, Ti2, C and P, a coarser mesh of k-points may change the gradient by up to a quarter, or by 0.04 × 10²¹ V/m² where it is small."]}, "run_times": {"this_property": ["r²SCAN single point with electric field gradients, 2 runs (8 atoms): 10 s (2,178 k-points) and 12 s (5,408 k-points) on 16 vCPUs (AMD EPYC).", "r²SCAN single point (8 atoms, 1,215 k-points): 19 s on 4 vCPUs (AMD EPYC).", "Together these used 7.1 vCPU-minutes."]}}